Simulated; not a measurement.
{"formula": "SrFeTeO6", "space_group": "C2", "property": "magnetic ordering temperature, exchange couplings and magnons", "method": {"name": "r²SCAN+U (U = 2.5 eV on Fe) fit to collinear orders' energies, with a classical Monte Carlo", "program": "The DFT code and UppASD 6.0.2", "known_error": "On oxides and fluorides with a U it was mostly too low, and came within a quarter of the measured ordering temperature for 7 of 9 in our first test but only 1 of 11 in a second, where it gave 0.1 to 2 times the measured one, and it was far too high for a ferromagnetic iodide."}, "notes": ["These values belong to the calculated collinear order, which may well not be the real one, and another order would have others.", "The couplings are from the energies of collinear orders, with the relaxed crystal held. 26 runs were made, in cells of up to 36 atoms. The k-meshes have 40 to 108 points.", "The Curie–Weiss temperature is much rougher than an ordering temperature, and can have the wrong sign where couplings compete.", "A coupling's neighbours are the number of such pairs that an atom of its first site has, on average.", "With the same couplings, quantum spins S would have mean-field and Curie–Weiss temperatures (S + 1)/S times as large as these classical ones.", "With a U the couplings and magnons may still be too strong. Classical spins order too low, which can hide that in the temperature.", "The values leave out spin–orbit coupling.", "The remaining notes are on the crystal's structure and ground state.", "In our tests on oxides, the gap in r²SCAN with a U missed measured ones by 0.5 eV on average, and was about as often too wide as too narrow.", "r²SCAN+U can choose the wrong magnetic order, or give one to a crystal that really has none."], "caution": "The crystal's structure or ground state is in some doubt; see the notes after the results.", "values": {"curie_temperature_K": 14, "mean_field_temperature_K": 23, "curie_weiss_temperature_K": 23, "model_keeps_the_order": true, "magnon_bandwidth_meV": 5.3, "spin_wave_stiffness_meV_Å2": 7.7, "exchange_stiffness_pJ_per_m": 0.1, "mean_spins_with_what_they_induce_μB": {"Fe": 4.0}, "chief_couplings": [{"pair": "Fe–Fe", "distance_Å": 5.09, "neighbours": 4, "J_meV": 1.28}, {"pair": "Fe–Fe", "distance_Å": 5.25, "neighbours": 2, "J_meV": 0.35}, {"pair": "Fe–Fe", "distance_Å": 5.4, "neighbours": 2, "J_meV": 0.04}, {"pair": "Fe–Fe", "distance_Å": 7.37, "neighbours": 4, "J_meV": 0.01}, {"pair": "Fe–Fe", "distance_Å": 7.43, "neighbours": 2, "J_meV": 0.06}, {"pair": "Fe–Fe", "distance_Å": 7.47, "neighbours": 4, "J_meV": 0.01}, {"pair": "Fe–Fe", "distance_Å": 7.63, "neighbours": 2, "J_meV": -0.04}, {"pair": "Fe–Fe", "distance_Å": 8.72, "neighbours": 2, "J_meV": -0.07}, {"pair": "Fe–Fe", "distance_Å": 9.01, "neighbours": 4, "J_meV": 0.01}]}, "structure": {"cell": {"a": 5.253, "b": 8.723, "c": 5.397, "beta": 91.58}, "sites": [["Sr", "2a", 0, 0, 0], ["Fe", "2b", 0, 0.6714, 0.5], ["Te", "2b", 0, 0.3326, 0.5], ["O", "4c", 0.1162, 0.507, 0.6988], ["O", "4c", 0.1811, 0.1975, 0.714], ["O", "4c", 0.1918, 0.8162, 0.6903]], "relaxed_in": "r²SCAN+U (U = 2.5 eV on Fe)", "starting_structure": "a calculated one from the Open Quantum Materials Database"}, "ground_state": {"method": "r²SCAN+U", "program": "dft", "energy_above_hull_meV_per_atom": 17, "magnetic_order": "ferromagnetic", "kind_of_order_is_decided_in_this_method": false}, "notes_on_the_results": {"notes": ["They are fitted to E = −Σ J e·e over pairs of unit vectors, so a positive J favours parallel spins. There are 9 couplings, out to 9.0 Å, which take in those of longer bonds. The fit misses the energies by 0.01 meV per spin, where those energies span 5.3 meV per spin.", "All of one atom's couplings add up to: Fe +5.92 meV.", "In the model this order is stable against every small turn, so no spiral, canting or other order lies lower.", "The magnons are from linear spin-wave theory without anisotropy. Their stiffness is the geometric mean of three principal values that run from 1.4 to 22 meV Å².", "The remaining notes are on the crystal's structure and ground state.", "The magnetic order is undecided, since the lowest states are too close to rank with confidence.", "The gap depends on the order: in r²SCAN+U and on the same k-points, another state, with opposed spins and no net moment, has a gap that is 0.08 eV wider."]}, "run_times": {"this_property": ["r²SCAN+U single point, 26 runs (spin-polarised): from 16 s (18 atoms, 90 k-points) to 52 s (36 atoms, 40 k-points) on 16 vCPUs (AMD EPYC), summing to 14 min.", "UppASD, classical Heisenberg Monte Carlo temperature scan with the model's ground state and spin waves (1 spin and 13 couplings per cell, supercells of some thousands of spins): 15 s on 16 vCPUs (Intel Xeon).", "Together these used 3.9 vCPU-hours."]}}